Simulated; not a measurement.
{"formula": "YOF", "space_group": "R-3m", "property": "point defect", "of": {"defect": "Mg on Y's site"}, "method": {"name": "HSE06 supercell at one k-point, with the atoms relaxed from where r²SCAN left them after a search in PBEsol, and corrected for its size, with r²SCAN's changes of energy in a larger supercell of 132 atoms", "program": "VASP 6.6.1, with our DFT code for the band gap and the permittivities, and pydefect 0.10.1 for the correction", "known_error": "Only two deep acceptors' levels were checked, which were 0.06 and 0.13 eV deeper than measured; those tests had no larger supercell and no relaxation in the hybrid."}, "notes": ["Charges from +3 to −1 were calculated, in a supercell of 66 atoms whose images lie 10.0 Å apart. There, at one mean-value k-point, away from Γ, VASP relaxed 22 defect structures with PBEsol, and then, with r²SCAN, the best at each charge that the defect held. A relaxation stops, often at its first step in the second functional, once it is predicted to gain under 4 meV more in the first or 8 meV in the second, and that gain is counted. One that runs out of steps may have up to 50 meV left. The size correction (after Kumagai and Oba) uses a static permittivity of 11.7 to 12.5 by axis.", "This Mg has no valence electron left to give once the defect's charge is −1, so at +1 the further holes are on the host's atoms, some of which may have formed a new bond. Only the nearest neighbours are listed, so longer bonds may be left out.", "The remaining notes are on the crystal's structure and ground state.", "The gap in r²SCAN is typically 20 to 30% too narrow, by our tests."], "caution": "Some of these results are doubtful; see the notes after them.", "structure": {"cell": {"a": 3.797, "c": 18.905}, "sites": [["Y", "6c", 0, 0, 0.2415], ["O", "6c", 0, 0, 0.1213], ["F", "6c", 0, 0, 0.3696]], "relaxed_in": "r²SCAN", "starting_structure": "a measured one from the Crystallography Open Database"}, "values": {"host_band_gap_eV": 6.64, "stable_charges": [2, 1, -1], "further_charges_may_be_stable": true, "transition_levels": [{"charges": "+2/+1", "above_valence_band_eV": 0.82, "below_conduction_band_eV": 5.83}, {"charges": "+1/-1", "above_valence_band_eV": 1.71, "below_conduction_band_eV": 4.93}]}, "ground_state": {"method": "r²SCAN", "program": "our DFT code", "energy_above_hull_meV_per_atom": 0, "magnetic_order": "none"}, "notes_on_the_results": {"notes": ["VASP then relaxed the perfect cell and five of the defect's structures in HSE06, on the same lattice. The perfect cell's atoms moved by up to 0.01 Å, which gained 0.02 eV, and the defect's structures were given the same moves beforehand. The valence-band top is the perfect cell's highest level, moved by r²SCAN's step from its k-point to the true top, and the gap of 6.6 eV is HSE06's by our DFT code.", "With r²SCAN, VASP also relaxed the states that are stable or nearly so in a larger supercell, of 132 atoms whose images lie 12.8 Å apart, and corrected them likewise. That changed their energies by +0.11 eV at +2, +0.05 eV at +1, +0.01 eV at 0 and +0.03 eV at −1. HSE06 wasn't run in that cell, and its energies at those charges are given the same changes.", "As the Fermi level rises through the gap, the defect's charge goes from +2 to +1, then −1. (+2/+1) lies 0.82 eV above the valence-band top and 5.83 eV below the conduction-band bottom. (+1/−1) lies 1.71 eV above the valence-band top and 4.93 eV below the conduction-band bottom. It takes more than one electron at once (negative U), and there the charge 0 lies 0.57 eV higher.", "Counting from the valence-band top, the study from r²SCAN's energies, in the same gap, has (+2/+1) at 0.75 eV; (+1/−1) at 1.55 eV.", "At a charge of −1, it has 4 O at 2.10 Å, where Y had 4 O at 2.26 Å and 4 F at 2.43 Å, and lies 0.3 Å off the site. At a charge of +1, it has 3 O at 2.01 to 2.11 Å and 2 F at 2.05 to 2.08 Å, where Y had 4 O at 2.26 Å and 4 F at 2.43 Å, and lies 0.5 Å off the site, and one O atom has moved 1.3 Å off its site. At a charge of +2, with one unpaired electron and 93% of the atoms' spin on two O, it has 3 F at 1.99 to 2.60 Å and 3 O at 2.10 Å, where Y had 4 O at 2.26 Å and 4 F at 2.43 Å, and lies 0.6 Å off the site, and one O atom has moved 1.2 Å towards the defect's site.", "At a charge of +3 the run of a structure that isn't among the stable ones in r²SCAN didn't finish soundly, and is left out.", "The defect's own relaxation in HSE06 gained 0.05 eV at +2, 0.01 eV at +1, 0.01 eV at 0 and 0.01 eV at −1.", "In the study in r²SCAN, the last hole at a charge of +2 is bound hardly more deeply, if at all, than one that traps itself in the perfect crystal, which gains 0.97 eV with its self-interaction avoided. So it may belong or pass to the host, and that charge may not be stable. HSE06 often makes so wide a gap too narrow, by a few tenths of an eV or, in the widest, by over 2 eV, so levels may lie further from one edge or both than is given, and one just inside the true gap may be missed."]}, "run_times": {"this_property": ["Our DFT code, r²SCAN single point (6 atoms, 108 k-points): 3 s on 4 vCPUs (AMD EPYC).", "Our DFT code, HSE06 single point with band energies (6 atoms, 64 k-points, bands at 4 k-points): 24 s on 16 vCPUs (Intel Xeon).", "Our DFT code, r²SCAN single point with band energies (6 atoms, 256 k-points, bands at 4 k-points): 3 s on 4 vCPUs (AMD EPYC).", "Our DFT code, r²SCAN DFPT Γ-point phonons, permittivity and Born charges with their ground state (6 atoms, 108 k-points, 108-point k-mesh for the density and further k-points of its own for the field's response): 9 s on 4 vCPUs (AMD EPYC).", "pydefect, finite-size charge corrections, 29 runs: 2 to 3 s each on 4 vCPUs, summing to 61 s.", "Its runs, timed or not, include those on the perfect crystal, and the semilocal search for the defect's structures."]}}